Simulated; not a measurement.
{"formula": "YMgCuIn", "space_group": "F-43m", "property": "plasma frequency and Fermi velocity", "method": {"name": "r²SCAN", "program": "The DFT code and BoltzTraP2 26.3.1", "known_error": "In our tests on 28 metals, its plasma frequencies missed the measured ones by 13% in the median and were mostly too high, most of all in the magnets Fe and FeSn, at 1.7 and 2.6 times the measured."}, "notes": ["BoltzTraP2 interpolated the bands from 104 irreducible k-points. The sums over the Fermi surface are at 300 K, without spin–orbit coupling. The plasma frequency is Drude's, unscreened. All electrons are taken to have one mean free path λ, which isn't calculated. Correlations that make electrons heavier are left out."], "structure": {"cell": {"a": 6.959}, "sites": [["Y", "4a", 0, 0, 0], ["Mg", "4b", 0.5, 0.5, 0.5], ["Cu", "4c", 0.25, 0.25, 0.25], ["In", "4d", 0.75, 0.75, 0.75]], "relaxed_in": "r²SCAN", "starting_structure": "a calculated one from the Alexandria database"}, "values": {"plasma_frequency_eV": 5.29, "rms_fermi_velocity_1e5_m_per_s": 8.5, "resistivity_times_mean_free_path_1e-16_ohm_m2": 15.0}, "ground_state": {"method": "r²SCAN", "program": "dft", "energy_above_hull_meV_per_atom": 113, "magnetic_order": "none"}, "notes_on_the_results": {"notes": ["On their own k-mesh, these sums have 0.31 states per eV and atom at the Fermi level."]}, "run_times": {"this_property": ["r²SCAN single point with band energies, 3 runs (4 atoms, 8×8×8 k-mesh): from 6 s (bands at 45 k-points) to 14 s (bands at 320 k-points) on 4 vCPUs (AMD EPYC), summing to 29 s.", "BoltzTraP2, band interpolation and Boltzmann transport, 2 runs (4 atoms, 2 bands): 7 s (45 irreducible k-points) and 7 s (104 irreducible k-points) on 4 vCPUs (AMD EPYC).", "Together these used 2.9 vCPU-minutes."]}}